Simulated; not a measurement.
{"formula": "USn3", "space_group": "Pm-3m", "property": "altermagnetism and spin splitting", "method": {"name": "r²SCAN", "program": "dft", "known_error": "Its classing of a given order agreed with a second analysis for all 137 antiferromagnets in our tests, so it is as sure as the calculated order and structure."}, "notes": ["These values belong to the calculated collinear order, which may well not be the real one, and another order would have others.", "The values leave out spin–orbit coupling.", "The remaining notes are on the crystal's structure and ground state.", "A partly filled 5f shell has several states in r²SCAN, and a calculation can end in one that is up to 0.1 eV per atom above the lowest, with another gap and another ranking of the magnetic orders. In our tests, r²SCAN's volumes for metals with moments on uranium ran from 4% too small to 7% too large.", "The moments on uranium are the spins alone, without the orbital moment, which opposes the spin and is usually as large or larger. The real moments on uranium, and their order, may be quite different, and in many such metals they vanish.", "DFT can miss strong correlation in the 5f bands of uranium, so the real states at the Fermi level may be quite different.", "r²SCAN can give a metal moments that are too large, or that the real one lacks, and can choose the wrong order."], "caution": "The crystal's structure or ground state is in some doubt; see the notes after the results.", "values": {"is_altermagnet": false, "largest_spin_moment_within_a_sphere_μB": 2.49}, "structure": {"cell": {"a": 4.672}, "sites": [["U", "1a", 0, 0, 0], ["Sn", "3c", 0, 0.5, 0.5]], "relaxed_in": "r²SCAN", "starting_structure": "a measured one from the Crystallography Open Database"}, "ground_state": {"method": "r²SCAN", "program": "dft", "energy_above_hull_meV_per_atom": 0, "magnetic_order": "antiferromagnetic"}, "notes_on_the_results": {"notes": ["In the calculated order, spins are opposed in 1/3 of the U–U pairs at 4.67 Å and in 2/3 at 6.61 Å. The real crystal's pattern can be another.", "It isn't an altermagnet, since a translation takes one spin's atoms to the other's, which makes the two spins' bands the same at every k-point. None of the orders that were searched is one.", "The remaining notes are on the crystal's structure and ground state.", "In its magnetic order, a distortion strains the crystal by up to 0.2%, which is averaged out in the structure that is given."]}}